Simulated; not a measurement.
{"material": "amorphous SiO₂/largely crystalline HfO₂ with an oxide layer of 75% Na and 25% Sn", "family": "dipole layers between amorphous silica and largely crystalline hafnia", "design": {"dopant": "Sn", "codopant": "Na", "share": 75}, "added_cations_1e14_per_cm2": {"Na": 5.44, "Sn": 1.81}, "method": "Learned potentials made this structure. NEP89 quenched the two films, and PET-MAD relaxed them, and then, with every mass set to 25 u, melted the middle of the stack at 5000 K, held it at 3200 K for 4.5 ps, cooled it to 1400 K in 9 ps and then to 100 K, and relaxed it. r²SCAN at 500 eV (PAW, Γ point, dipole correction) then relaxed it for up to 12 steps, towards 0.12 eV/Å. Atoms tagged 0 stayed where the potentials put them, and those tagged 2 moved as one body. The undoped stacks' and crystalline oxides' values were calculated beforehand in the DFT code, with the same PAW files. A threshold shift is the vacuum step of a blank, which is the same stack with a layer of HfO₂, less this stack's.", "check_against_measurements": "This method missed its check: for six elements, differences between mean shifts were 0.32 V off, where 0.25 was allowed and predicting no change gives 0.44. That supports a large change's direction, and not its size. The other quantities are unchecked. No measured shift was compared for Na. No measured shift was compared for Sn.", "limits": "There is no silicon channel, gate metal or fixed charge, and the layer was put at the interface by hand. The potentials have no explicit long-range electrostatics. PET-MAD's energies favour large dipoles more than r²SCAN's do, so it probably exaggerates differences between layers. The slab's free faces can set its gap. The melt's height is fixed by an assumed volume for each oxide, which the added thickness mostly repeats.", "note": "This is one small glass. Its step scatters from glass to glass by 0.6 to 1.2 V, depending on the layer, so only the mean of many is a prediction. A state's shares are as the DFT code divides it among the atoms, and another division would give other shares.", "zero_of_the_shifts": "The blank only adds HfO₂ to HfO₂, which should shift nothing, yet its vacuum step lies 0.26 ± 0.05 V from that of the stack with no layer, for an unknown cause. So the zero of these shifts is unsure by about that much, and those from the blank were mostly more negative than the measured ones.", "threshold_shift_of_all_cells_V": {"mean": -1.238, "standard_error": 0.077, "cells": 121, "mean_from_the_stack_with_no_layer": -0.966}, "r2SCAN": {"vacuum_step_hafnia_less_silica_eV": 0.279, "slab_gap_eV": 2.363, "highest_filled_state_shares": {"O": 0.93, "Si": 0.0, "Hf": 0.06, "Na": 0.01, "Sn": 0.0}, "lowest_empty_state_shares": {"O": 0.56, "Si": 0.07, "Hf": 0.0, "Na": 0.03, "Sn": 0.34}, "threshold_shift_V": -1.897, "largest_force_left_eV_per_angstrom": 0.091, "dopants": {"Na": {"effective_coordination_number": 4.56, "oxygen_bond_angstrom": 2.382, "share_of_its_oxygens_on_Si": 0.59, "share_of_its_oxygens_on_Hf": 0.62}, "Sn": {"effective_coordination_number": 4.37, "oxygen_bond_angstrom": 1.973, "share_of_its_oxygens_on_Si": 0.78, "share_of_its_oxygens_on_Hf": 0.22}}, "Si_O_Si_bridges": 42, "oxygens_on_one_Si": 13, "O_O_bonds": 0}, "structure_from_the_learned_potentials": {"cell_angstrom": [10.5, 10.5, 29.0], "elements": "O O O O O O Si Si O Si Si O Si Si O O O Si O O O O O Si O Si O O O O O O Si O O Si Si Si O Si O O O O Si O O O Si O O Si Si Si O Si O O O Si O Si O O O Si O O O Si O O O Hf O Hf O O Hf O O O O O Hf Hf O O O O O O Hf O Hf O O O O Hf O O O O O O Hf Hf Hf Hf O O Hf O O O Hf Hf O O O Hf O O O Hf Hf Hf O Hf O O O Hf Hf O O Hf O O O O O Hf Na O Na Sn Sn O Na Na O Na O O O O Na", "tags": "010010110101110000001111100001100101110110010101000011100010001111111111211221122212122212112112111122211112121122222122212122222121121112112111111111111111111", "positions_angstrom": [[6.141, 8.973, 7.62], [0.774, 5.809, 14.733], [9.391, 1.949, 9.379], [10.166, 5.298, 6.573], [0.846, 7.684, 10.127], [6.963, 2.756, 8.732], [8.335, 3.204, 9.483], [0.021, 9.427, 14.694], [1.742, 6.793, 5.801], [4.342, 8.487, 10.661], [8.683, 5.002, 7.18], [8.832, 0.292, 11.408], [0.106, 6.592, 13.514], [1.849, 0.705, 16.232], [5.403, 3.307, 6.774], [3.148, 7.397, 7.978], [1.824, 9.548, 8.303], [3.17, 6.574, 6.574], [3.683, 3.306, 8.752], [4.172, 9.455, 9.369], [6.822, 7.757, 13.33], [8.758, 2.187, 13.231], [9.433, 10.316, 13.86], [3.21, 3.994, 10.192], [5.331, 7.327, 10.174], [0.199, 6.823, 6.324], [8.494, 9.266, 6.896], [4.538, 7.1, 5.845], [6.724, 8.22, 5.324], [2.511, 2.776, 10.98], [5.121, 9.452, 11.694], [7.877, 6.436, 6.958], [0.592, 8.653, 8.89], [2.254, 5.338, 10.089], [10.077, 9.801, 9.373], [9.052, 0.429, 9.809], [9.617, 0.925, 12.706], [6.039, 8.534, 14.567], [7.638, 0.006, 9.134], [7.277, 6.038, 13.328], [6.526, 5.912, 14.901], [3.407, 5.007, 6.825], [8.854, 4.558, 8.753], [8.97, 6.403, 13.424], [5.357, 8.448, 6.263], [0.486, 8.203, 13.697], [4.016, 9.436, 6.605], [0.631, 1.324, 12.274], [8.147, 7.855, 6.114], [7.968, 3.675, 6.494], [6.979, 1.038, 6.786], [7.304, 10.127, 7.607], [2.049, 2.156, 12.419], [5.594, 5.724, 10.357], [5.7, 10.148, 14.29], [4.506, 4.257, 7.741], [0.11, 7.644, 7.726], [5.345, 5.358, 8.654], [7.4, 4.364, 13.373], [3.329, 9.028, 8.053], [9.567, 7.525, 5.346], [6.842, 2.643, 7.122], [8.042, 3.42, 11.026], [6.195, 2.152, 12.418], [3.063, 7.7, 11.317], [7.56, 3.052, 12.527], [4.527, 4.633, 10.966], [3.126, 10.269, 16.584], [6.76, 5.9, 11.528], [1.81, 6.674, 10.922], [2.416, 2.2, 15.904], [1.585, 3.152, 18.69], [10.363, 3.55, 23.674], [4.958, 6.17, 16.068], [10.313, 7.834, 19.751], [10.361, 10.241, 22.148], [5.112, 9.122, 21.861], [6.875, 5.26, 20.028], [5.16, 6.49, 19.52], [5.111, 6.4, 21.662], [5.112, 3.871, 21.852], [6.86, 3.551, 23.671], [3.502, 10.443, 19.89], [8.611, 9.126, 21.856], [5.2, 1.137, 19.561], [6.861, 4.989, 22.142], [10.364, 6.357, 23.614], [10.359, 1.107, 23.625], [6.783, 2.43, 19.64], [1.611, 9.121, 21.857], [10.326, 5.29, 20.003], [3.47, 7.681, 19.761], [1.611, 7.648, 23.246], [5.338, 10.344, 17.974], [3.201, 4.122, 18.208], [8.612, 3.876, 21.86], [8.393, 0.038, 17.851], [0.702, 0.562, 17.35], [1.571, 5.639, 17.99], [6.958, 9.081, 17.913], [5.119, 1.15, 21.664], [8.612, 6.403, 21.659], [3.358, 8.797, 23.676], [6.892, 10.39, 20.027], [4.854, 7.629, 17.598], [1.272, 10.478, 14.83], [7.1, 3.844, 18.22], [1.612, 2.402, 23.25], [8.596, 6.628, 19.536], [5.111, 7.65, 23.248], [4.604, 7.763, 14.83], [1.89, 3.405, 13.39], [10.364, 4.987, 22.142], [3.362, 6.354, 23.618], [1.616, 6.398, 21.66], [10.36, 8.798, 23.673], [3.361, 10.235, 22.148], [10.246, 9.317, 18.141], [6.861, 6.357, 23.617], [6.862, 8.799, 23.674], [8.613, 1.155, 21.665], [3.566, 9.165, 18.272], [1.613, 3.868, 21.856], [8.675, 7.965, 17.972], [3.363, 3.548, 23.673], [3.362, 4.987, 22.143], [8.611, 7.653, 23.244], [5.113, 2.403, 23.247], [3.364, 1.106, 23.617], [8.491, 1.154, 19.566], [1.608, 1.148, 21.667], [6.737, 7.757, 19.489], [6.883, 8.558, 15.948], [6.862, 10.241, 22.149], [10.475, 4.199, 18.192], [10.164, 0.022, 19.904], [4.312, 2.511, 18.444], [8.612, 2.403, 23.251], [5.338, 5.146, 17.877], [9.059, 2.802, 18.575], [6.866, 1.108, 23.625], [3.2, 1.053, 12.848], [3.478, 5.108, 19.931], [1.56, 6.867, 19.568], [7.347, 8.412, 11.251], [8.592, 5.313, 17.941], [8.83, 1.963, 16.132], [1.638, 4.032, 15.23], [5.085, 0.615, 12.724], [3.37, 4.838, 16.059], [2.84, 8.929, 14.276], [1.588, 1.185, 19.474], [0.009, 3.686, 16.25], [8.768, 6.78, 16.037], [0.93, 6.18, 12.167], [1.649, 8.526, 18.185], [10.05, 8.846, 16.072], [6.81, 2.881, 16.644], [4.944, 1.521, 16.33]]}, "structure_after_r2SCAN": {"cell_angstrom": [10.5, 10.5, 29.0], "elements": "O O O O O O Si Si O Si Si O Si Si O O O Si O O O O O Si O Si O O O O O O Si O O Si Si Si O Si O O O O Si O O O Si O O Si Si Si O Si O O O Si O Si O O O Si O O O Si O O O Hf O Hf O O Hf O O O O O Hf Hf O O O O O O Hf O Hf O O O O Hf O O O O O O Hf Hf Hf Hf O O Hf O O O Hf Hf O O O Hf O O O Hf Hf Hf O Hf O O O Hf Hf O O Hf O O O O O Hf Na O Na Sn Sn O Na Na O Na O O O O Na", "tags": "010010110101110000001111100001100101110110010101000011100010001111111111211221122212122212112112111122211112121122222122212122222121121112112111111111111111111", "positions_angstrom": [[6.141, 8.973, 7.62], [0.81, 5.704, 14.692], [9.391, 1.949, 9.379], [10.166, 5.298, 6.573], [0.834, 7.663, 10.111], [6.963, 2.756, 8.732], [8.337, 3.2, 9.489], [0.005, 9.29, 14.634], [1.742, 6.793, 5.801], [4.325, 8.447, 10.647], [8.683, 5.002, 7.18], [8.874, 0.296, 11.423], [0.092, 6.44, 13.468], [1.889, 0.47, 16.191], [5.403, 3.307, 6.774], [3.148, 7.397, 7.978], [1.824, 9.548, 8.303], [3.17, 6.574, 6.574], [3.683, 3.306, 8.752], [4.172, 9.455, 9.369], [6.815, 7.576, 13.328], [8.756, 2.204, 13.229], [9.462, 10.327, 13.901], [3.206, 3.981, 10.193], [5.288, 7.283, 10.142], [0.199, 6.823, 6.324], [8.494, 9.266, 6.896], [4.538, 7.1, 5.845], [6.724, 8.22, 5.324], [2.474, 2.77, 10.952], [5.155, 9.356, 11.676], [7.877, 6.436, 6.958], [0.592, 8.653, 8.89], [2.268, 5.332, 10.033], [10.077, 9.801, 9.373], [9.053, 0.428, 9.825], [9.63, 0.935, 12.736], [6.032, 8.332, 14.593], [7.638, 0.006, 9.134], [7.287, 5.896, 13.355], [6.703, 5.775, 14.988], [3.407, 5.007, 6.825], [8.854, 4.558, 8.753], [8.972, 6.123, 13.376], [5.357, 8.448, 6.263], [0.345, 8.075, 13.576], [4.016, 9.436, 6.605], [0.642, 1.342, 12.315], [8.147, 7.855, 6.114], [7.968, 3.675, 6.494], [6.979, 1.038, 6.786], [7.304, 10.127, 7.607], [2.085, 2.129, 12.405], [5.596, 5.69, 10.34], [5.631, 9.938, 14.31], [4.506, 4.257, 7.741], [0.11, 7.644, 7.726], [5.345, 5.358, 8.654], [7.07, 4.241, 13.263], [3.329, 9.028, 8.053], [9.567, 7.525, 5.346], [6.842, 2.643, 7.122], [8.043, 3.392, 11.027], [6.271, 1.887, 12.284], [3.039, 7.668, 11.298], [7.5, 2.943, 12.485], [4.525, 4.607, 10.964], [3.152, 10.014, 16.556], [6.827, 5.86, 11.4], [1.797, 6.639, 10.896], [2.414, 1.989, 15.878], [1.612, 2.824, 18.633], [10.408, 3.178, 23.606], [5.043, 5.878, 16.059], [10.371, 7.486, 19.681], [10.406, 9.868, 22.08], [5.157, 8.75, 21.793], [6.918, 4.9, 19.96], [5.202, 6.135, 19.473], [5.156, 6.028, 21.594], [5.157, 3.498, 21.784], [6.904, 3.179, 23.603], [3.533, 10.099, 19.827], [8.656, 8.753, 21.787], [5.237, 0.796, 19.507], [6.906, 4.617, 22.074], [10.409, 5.984, 23.545], [10.404, 0.735, 23.557], [6.83, 2.07, 19.566], [1.655, 8.748, 21.788], [10.376, 4.944, 19.931], [3.511, 7.345, 19.701], [1.656, 7.276, 23.177], [5.362, 10.008, 17.927], [3.231, 3.764, 18.125], [8.657, 3.503, 21.791], [8.458, -0.264, 17.803], [0.73, 0.282, 17.291], [1.602, 5.303, 17.895], [7.024, 8.798, 17.935], [5.164, 0.777, 21.596], [8.656, 6.03, 21.591], [3.403, 8.424, 23.607], [6.948, 10.029, 19.938], [4.898, 7.29, 17.559], [1.335, 10.238, 14.773], [7.151, 3.504, 18.165], [1.656, 2.029, 23.182], [8.64, 6.297, 19.48], [5.156, 7.277, 23.18], [4.647, 7.48, 14.825], [2.016, 3.379, 13.382], [10.408, 4.615, 22.074], [3.407, 5.982, 23.549], [1.661, 6.025, 21.591], [10.405, 8.425, 23.604], [3.406, 9.862, 22.079], [10.308, 8.997, 18.081], [6.906, 5.985, 23.548], [6.907, 8.426, 23.606], [8.657, 0.783, 21.596], [3.597, 8.839, 18.221], [1.658, 3.496, 21.787], [8.725, 7.653, 17.919], [3.408, 3.176, 23.604], [3.407, 4.614, 22.074], [8.656, 7.28, 23.176], [5.158, 2.031, 23.178], [3.409, 0.734, 23.548], [8.55, 0.825, 19.518], [1.652, 0.776, 21.599], [6.784, 7.396, 19.442], [6.904, 8.415, 15.936], [6.907, 9.868, 22.081], [10.508, 3.876, 18.141], [10.22, -0.326, 19.835], [4.34, 2.166, 18.401], [8.657, 2.03, 23.183], [5.398, 4.803, 17.816], [9.112, 2.469, 18.522], [6.911, 0.736, 23.556], [3.222, 1.007, 12.77], [3.513, 4.757, 19.842], [1.609, 6.513, 19.503], [7.314, 8.204, 11.236], [8.631, 4.991, 17.887], [8.912, 1.558, 16.167], [1.655, 3.895, 15.229], [5.074, 0.466, 12.763], [3.421, 4.601, 16.001], [2.776, 8.512, 14.523], [1.632, 0.855, 19.422], [0.003, 3.473, 16.155], [8.844, 6.453, 16.008], [0.916, 6.071, 12.106], [1.696, 8.166, 18.076], [10.056, 8.637, 15.989], [6.863, 2.543, 16.583], [5.02, 1.162, 16.304]]}, "run_times": ["melt and quench of 2 cells with the learned potential PET-MAD, 64 runs (159 atoms): 3,221 to 5,228 s each on 4 vCPUs (AMD EPYC, Intel Xeon).", "r²SCAN relaxation, 124 runs (159 atoms): 97 to 925 s each on 16 vCPUs (AMD EPYC, Intel Xeon).", "HSE06 single point, 4 runs (159 atoms): 355 to 766 s each on 16 vCPUs (AMD EPYC, Intel Xeon)."]}